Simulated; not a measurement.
{"formula": "PrAlO3", "space_group": "R-3c", "property": "relaxed structure and ground state", "method": {"name": "rVV10", "program": "VASP 6.6.1", "in_general": "The crystal is relaxed with density functional theory in VASP, a plane-wave PAW code, using rVV10, a nonlocal van der Waals functional, with spin. DFT starts from a learned potential's guess (PET-MAD or PET-OMat) where that lies near the starting structure, and from the starting structure too where the guess goes far. A few collinear magnetic orders are tried wherever a moment survives, and the relaxation keeps the starting symmetry unless such an order lowers it. All this is at 0 K, for perfectly ordered crystals, without zero-point energy, spin–orbit coupling or a Hubbard U. VASP gives the energies, forces and stresses, and our own optimiser moves the atoms and the cell, with the stress corrected for the finite cutoff.", "caveats": ["Holding 4f in the core can leave false steps in formation energy against La and Lu, which keep it in the valence. We haven't measured them in rVV10. A frozen 4f shell overstates the lanthanides' contraction. In our r²SCAN tests against measured cells, insulators' volumes were typically 2% too large with Pr or Nd and 1 to 2% too small with Dy to Tm, against 0.5% too large with Y, La or Lu.", "Our PAW files hold the 4f electrons of Pr in the core, as those of a trivalent ion, so its 4f moments and levels are left out unless a method treats that shell by name."]}, "notes": ["Pr is calculated as trivalent, with its 4f electrons held in the core, so their moment and levels are left out.", "Holding 4f in the core can leave false steps in formation energy against La and Lu, which keep it in the valence. We haven't measured them in rVV10. A frozen 4f shell overstates the lanthanides' contraction. In our r²SCAN tests against measured cells, insulators' volumes were typically 2% too large with Pr or Nd and 1 to 2% too small with Dy to Tm, against 0.5% too large with Y, La or Lu."], "values": {"volume_Å3_per_atom": 11.14, "density_g_per_cm3": 6.44, "formation_energy_eV_per_atom": -3.449, "band_gap_eV": 4.03, "least_direct_gap_eV": 4.08, "magnetic_order_without_4f_moments": "none"}, "structure": {"cell": {"a": 5.42, "c": 13.132}, "sites": [["Pr", "6a", 0, 0, 0.25], ["Al", "6b", 0, 0, 0], ["O", "18e", 0.4546, 0, 0.25]], "relaxed_in": "rVV10", "starting_structure": "a calculated one from the Materials Project", "before_relaxation": {"space_group": "R-3c", "cell": {"a": 5.348, "c": 12.972}, "sites": [["Pr", "6a", 0, 0, 0.25], ["Al", "6b", 0, 0, 0], ["O", "18e", 0.4575, 0, 0.25]]}}, "notes_on_the_results": {"notes": ["Relaxed PrAlO₃: space group R-3c, 10 atoms in the primitive cell, 11.14 Å³ per atom, 6.44 g/cm³", "Neighbours: Pr has 12 O (3 at 2.46, 6 at 2.70 and 3 at 2.96 Å) [PrO₁₂ cuboctahedron]. Al has 6 O at 1.93 Å [AlO₆ octahedron]. O has 2 Al at 1.93 Å (165° apart) and 4 Pr (1 at 2.46, 2 at 2.70 and 1 at 2.96 Å). The shortest Pr–Al distance is 3.28 Å, Pr–Pr 3.82 Å and Al–Al 3.82 Å.", "Formation energy: −3.449 eV per atom, from double hcp Pr (space group P6_3/mmc), fcc Al (space group Fm-3m) and O₂ molecules.", "Magnetism: no moments survive from a start with parallel spins. Pr's 4f moment is left out, since its 4f electrons are held in the core.", "Band gap (rVV10): 4.03 eV, indirect, from the zone-boundary point k = (0, 0.5, 1) to Γ. The least direct gap is 4.08 eV, at Γ. Here k is in the reciprocal axes of the conventional cell."]}, "run_times": {"this_calculation": ["VASP, rVV10 single point, 2 runs (10 atoms): 23 s (50 k-points, spin-polarised, light settings) and 61 s (6×6×6 k-mesh) on 16 vCPUs.", "The learned potential PET-OMat, finite-difference Hessian to precondition DFT's relaxation (10 atoms): 12 s on 4 vCPUs (AMD EPYC).", "VASP, rVV10 relaxation (10 atoms, 50 k-points, 3 steps): 56 s on 16 vCPUs (Intel Xeon).", "VASP, rVV10 single point with band energies (10 atoms, 108 k-points, bands at 81 k-points): 45 s on 16 vCPUs (Intel Xeon).", "Together these used 50 vCPU-minutes."]}}